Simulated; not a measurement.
{"formula": "Cu2ZnSiTe3S", "space_group": "Cm", "property": "surface energy and band edges", "of": {"face": "(0 1 0)", "terminations": ["Cu, with Te at 0.16 Å beneath it as cut", "ZnSiTeS, with Cu at 1.84 Å beneath it as cut"]}, "method": {"name": "r²SCAN on a slab", "program": "dft"}, "notes": ["The cut breaks 2.1 Cu–S (2.28 Å), 2.1 Cu–Te (2.58 Å), 2.1 Si–Te (2.54 Å) and 2.1 Zn–Te (2.64 Å) bonds per nm², for the two new faces together.", "The slab's two sides differ, so its energy and stress are their means, and any pair of numbers is in the order of the terminations.", "The slab is bare and stoichiometric. A learned potential (PET-OMat) chose its cut.", "The values leave out spin–orbit coupling.", "The remaining notes are on the crystal's structure and ground state.", "r²SCAN puts Cu's and Ag's filled d levels too high, so such a compound's gap is typically 0.6 to 1.1 eV too narrow, and can close."], "caution": "Some of these results are doubtful; see the notes after them.", "values": {"mean_surface_energy_J_per_m2": null, "ionisation_energy_eV": null, "electron_affinity_eV": null}, "structure": {"cell": {"a": 8.15, "b": 8.236, "c": 7.008, "beta": 124.71}, "sites": [["Cu", "4b", 0, 0.2234, 0], ["Zn", "2a", 0.4683, 0, 0.4627], ["Si", "2a", 0.0046, 0, 0.4626], ["Te", "2a", 0.6222, 0, 0.2084], ["Te", "4b", 0.12, 0.2422, 0.7334], ["S", "2a", 0.1074, 0, 0.2331]], "relaxed_in": "r²SCAN", "starting_structure": "a calculated one from the Open Quantum Materials Database", "slab": {"atoms": 40, "thickness_A": 20.6, "surface_cell": {"a": 7.01, "b": 7.11, "gamma": 109.5}}}, "ground_state": {"method": "r²SCAN", "program": "dft", "energy_above_hull_meV_per_atom": 48, "magnetic_order": "none"}, "notes_on_the_results": {"notes": ["As cut, the slab has an electric field inside, from a polar cut or from charge that passes between its sides, and it wasn't relaxed. Another termination of this face needn't have one. Such a field tilts a slab's levels, and makes its energy depend on its thickness. So its figures are unreliable, and none is given as a value."], "on_the_method": {"known_error": "None applies, since it gives no value."}}, "run_times": {"this_property": ["The learned potential PET-OMat, first guess at the structure, which DFT may not use (8 atoms): 12 s on 4 vCPUs (AMD EPYC).", "The learned potential PET-OMat, screening and relaxations of candidate slabs, 4 runs (at most 128 atoms): from 52 s (1 face) to 4.0 min (13 faces) on 16 vCPUs, summing to 7.5 min.", "r²SCAN single point, 23 runs: from 19 s (24 atoms, 20 k-points, cell with vacuum) to 5.7 min (64 atoms, 40 k-points, cell with vacuum) on 16 vCPUs (AMD EPYC), summing to 30 min.", "r²SCAN single point, 4 runs: from 23 s (8 atoms, 140 k-points) to 63 s (24 atoms, 16 k-points, cell with vacuum) on 4 vCPUs (AMD EPYC), summing to 2.8 min.", "r²SCAN single point, 2 runs (8 atoms): 12 s (150 k-points) and 18 s (144 k-points) on 4 vCPUs (Intel Xeon 6975P-C).", "r²SCAN single point (16 atoms, 84 k-points): 23 s on 16 vCPUs (AMD EPYC).", "r²SCAN relaxation in a fixed cell, 8 runs (cell with vacuum): from 41 s (24 atoms, 16 k-points, 6 steps) to 4.6 min (64 atoms, 12 k-points, 11 steps) on 16 vCPUs (AMD EPYC), summing to 17 min.", "r²SCAN single point with band energies, 4 runs (cell with vacuum): from 64 s (32 atoms, 20 k-points, bands at 29 k-points) to 3.0 min (64 atoms, 12 k-points, bands at 17 k-points) on 16 vCPUs (AMD EPYC), summing to 8.0 min.", "r²SCAN single point with band energies, 2 runs (8 atoms, bands at 1 k-point): 11 s (75 k-points) and 13 s (100 k-points) on 4 vCPUs (AMD EPYC).", "HSE06 single point with band energies (8 atoms, 75 k-points, bands at 3 k-points): 36 s on 16 vCPUs (AMD EPYC).", "HSE06 single point, 4 runs (cell with vacuum): from 70 s (24 atoms, 9 k-points) to 4.3 min (48 atoms, 6 k-points) on 16 vCPUs (AMD EPYC), summing to 10 min.", "Together these used 20 vCPU-hours.", "These runs were for 6 cuts of its faces together."]}}